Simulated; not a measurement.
{"formula": "Fe4Rh", "space_group": "R-3m", "property": "magnetic ground state among collinear orders", "method": {"name": "r²SCAN", "program": "dft", "known_error": "On metals of V to Ni other than oxides and halides in our tests, it told rightly whether a magnet has a net moment or is an antiferromagnet in 82 of 96, made strong magnets' net moments 14% too large on average, and gave moments to 13 of 22 that have no magnetic order. Its competing phases and elements may have used any of our builds. Put on one zero, their energies agreed within 0.13 meV per atom in nine of ten, but about one magnetic run in fifty ended in another state."}, "notes": ["The moments are spins alone, and a site's is that within a sphere whose radius is about 0.4 of its atom's shortest bond.", "A label such as Fe1 counts that element's sites, in the structure's order.", "Moments that are too large can reverse the polarisation's sign, as they do in iron.", "Another structure of this formula, one from Alexandria in space group I4/m, lies 6 meV per atom below the crystal.", "r²SCAN puts the magnetic metals Cr, Fe and Co too low in energy beside many of their compounds, so one that has been made can seem unstable, most of all where that element is among its competing phases.", "In our tests r²SCAN made most magnetic metals' net moments too large, a few by over half. A weak moment can be several times too large, and even a large one may not be real."], "caution": "Some of these results are doubtful; see the notes after them.", "structure": {"cell": {"a": 4.113, "c": 12.735}, "sites": [["Fe", "6c", 0, 0, 0.1991], ["Fe", "6c", 0, 0, 0.4027], ["Rh", "3a", 0, 0, 0]], "relaxed_in": "r²SCAN", "starting_structure": "a calculated one from the Alexandria database"}, "values": {"magnetic_order": "ferromagnetic", "kind_of_order_is_decided_in_this_method": true, "net_moment_μB_per_formula_unit": 12.24, "magnetisation_T": 2.29, "site_moments_μB": {"Fe1": 2.91, "Fe2": 3.02, "Rh": 0.99}, "spin_polarisation_at_fermi_level_percent": -30, "list_of_orders": [{"order": "parallel spins", "energy_meV_per_magnetic_atom": 0}, {"order": "spins opposed in none of the Fe2–Fe2 pairs at 2.48 Å, none of the Fe1–Fe1 pairs at 2.51 Å, none of the Fe1–Fe2 pairs at 2.51 Å and all at 2.60 Å", "energy_meV_per_magnetic_atom": 166}, {"order": "spins opposed in none of the Fe2–Fe2 pairs at 2.48 Å, 1/3 of the Fe1–Fe1 pairs at 2.51 Å, 1/3 of the Fe1–Fe2 pairs at 2.51 Å and none at 2.60 Å", "energy_meV_per_magnetic_atom": 222}, {"order": "spins opposed in all of the Fe2–Fe2 pairs at 2.48 Å, 1/3 of the Fe1–Fe1 pairs at 2.51 Å, 1/3 of the Fe1–Fe2 pairs at 2.51 Å and none at 2.60 Å", "energy_meV_per_magnetic_atom": 309}]}, "measured": ["Measured on Fe0.8Rh0.2 (alloy): saturation moment per atom 2.42 μB."], "ground_state": {"method": "r²SCAN", "program": "dft", "energy_above_hull_meV_per_atom": 13}, "notes_on_the_results": {"notes": ["By their coarse meshes of k-points, the list's energies can be several meV off.", "The polarisation is averaged over about 0.1 eV, and is negative since it favours the minority spin.", "This is the lowest state found from 19 collinear starts. The list's distances and energies, per Fe, are from rougher runs with fewer k-points, on the structure relaxed from parallel spins. With the two compared states relaxed and with the full k-points, the best other state lies 163 meV per Fe higher. The list leaves out further states, from +262 up.", "The ground state leaves out spin–orbit coupling, which is strong on Rh, and can change or remove the moments, and with them the order and any gap."]}}